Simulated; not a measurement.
{"formula": "Rb2Ni2PtS4", "space_group": "Fmmm", "property": "band gap", "method": {"name": "HSE06, without phonons or spin–orbit coupling, but for the values that name the coupling", "program": "dft", "known_error": "In our tests on eight compounds of Cr, Fe, Co or Ni without moments, HSE06's gap was always wider than the measured one, by 0.5 to 2.3 eV, about as much as it lay above plain r²SCAN's."}, "notes": ["HSE06's band edges were sought on its k-mesh, at points where the ground state's bands lie at or near their edges, and where its own levels pointed to a narrower gap. So a place that symmetry doesn't fix is usually taken from those bands, and is only rough.", "The change that spin–orbit coupling makes to the gap is from HSE06 made self-consistent with it.", "Coordinates of k are in the reciprocal axes of the conventional cell."], "values": {"band_gap_eV": 2.23, "gap_type": "indirect", "valence_top_at": "near k = (0.2, 1, 0.2)", "conduction_bottom_at": "near k = (0.2, 0.6, 1)", "least_direct_gap_eV": 2.37, "least_direct_gap_at": "zone-boundary point k = (0, 1, 0)", "band_gap_with_spin_orbit_eV": 2.19, "least_direct_gap_with_spin_orbit_eV": 2.31}, "structure": {"cell": {"a": 5.859, "b": 10.541, "c": 13.53}, "sites": [["Rb", "8i", 0, 0, 0.3412], ["Ni", "8e", 0.25, 0.25, 0], ["Pt", "4a", 0, 0, 0], ["S", "16m", 0, 0.1741, 0.1078]], "relaxed_in": "r²SCAN", "starting_structure": "a calculated one from the Open Quantum Materials Database"}, "ground_state": {"method": "r²SCAN", "program": "dft", "energy_above_hull_meV_per_atom": 10, "band_gap_eV": 1.21, "band_gap_with_spin_orbit_eV": 1.17, "magnetic_order": "none"}, "run_times": {"this_property": ["HSE06 single point with band energies, 2 runs (9 atoms): 11 s (5×5×5 k-mesh, bands at 7 k-points) and 16 s (3×3×3 k-mesh, bands at 4 k-points) on 16 vCPUs.", "HSE06+SOC single point with band energies (9 atoms, 3×3×3 k-mesh, bands at 4 k-points): 36 s on 16 vCPUs (AMD EPYC).", "Together these used 17 vCPU-minutes."]}}